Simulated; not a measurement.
{"formula": "CdZn3Se4", "space_group": "P-4m2", "property": "point defect", "of": {"defect": "Cd on Zn's site", "site": ["Zn", "2f", 0.5, 0.5, 0.2616]}, "method": {"name": "HSE06 supercell at one k-point, with the atoms held where r²SCAN+rVV10 left them after a search in PBEsol, and corrected for its size", "program": "VASP 6.6.1, with our DFT code for the band gap and the permittivities, and pydefect 0.10.1 for the correction", "known_error": "This sort of defect wasn't checked systematically, but donors' levels deeper than 0.1 eV were 0.3 eV from measured ones on average, and anion vacancies' 0.5 eV."}, "notes": ["Charges from +2 to −2 were calculated, in a supercell of 64 atoms whose images lie 11.5 Å apart. There, at one mean-value k-point, away from Γ, VASP relaxed 16 defect structures with PBEsol, and then, with r²SCAN+rVV10, the best at each charge that the defect held. A relaxation stops, often at its first step in the second functional, once it is predicted to gain under 4 meV more in the first or 8 meV in the second, and that gain is counted. One that runs out of steps may have up to 50 meV left. The size correction (after Kumagai and Oba) uses a static permittivity of 9.5 to 9.6 by axis. Of two sites it is on the one that is lowest at a charge of 0, by 0.01 eV in PBEsol. Its other charges were started only there, and on another site its levels may differ.", "VASP then ran HSE06 on one of the defect's structures and on the perfect cell, with the atoms held. Those are the states that were stable in r²SCAN or might become so, and the hybrid hasn't tested any other charge. The valence-band top is the perfect cell's highest level, moved by r²SCAN's step from its k-point to the true top, and the gap of 2.1 eV is HSE06's by our DFT code.", "An electron that might trap itself beside it wasn't sought. Only the nearest neighbours are listed, so longer bonds may be left out.", "The remaining notes are on the crystal's structure and ground state.", "The gap in r²SCAN+rVV10 is typically 20 to 30% too narrow, by our tests."], "values": {"host_band_gap_eV": 2.11, "stable_charges": [0], "transition_levels": []}, "structure": {"cell": {"a": 4.051, "c": 11.604}, "sites": [["Cd", "1a", 0, 0, 0], ["Zn", "1d", 0, 0, 0.5], ["Zn", "2f", 0.5, 0.5, 0.2616], ["Se", "2g", 0, 0.5, 0.1432], ["Se", "2g", 0, 0.5, 0.6192]], "relaxed_in": "r²SCAN+rVV10", "starting_structure": "a calculated one from the Alexandria database"}, "ground_state": {"method": "r²SCAN+rVV10", "program": "our DFT code", "energy_above_hull_meV_per_atom": 10, "magnetic_order": "none"}, "notes_on_the_results": {"notes": ["The defect is neutral at every Fermi level, with no level found in the gap. No positive state was found to be stable in the gap. No negative state was found to be stable in the gap.", "Counting from the valence-band top, the study from r²SCAN+rVV10's energies, in the same gap, has no level in the gap.", "At a charge of 0, it has 4 Se at 2.61 Å, where Zn had 4 Se at 2.45 Å."]}, "run_times": {"this_property": ["Our DFT code, r²SCAN single point, 2 runs (8 atoms): 9 s (50 k-points) and 14 s (196 k-points) on 4 vCPUs (AMD EPYC).", "Our DFT code, r²SCAN single point with band energies, 3 runs (8 atoms): from 7 s (50 k-points, bands at 3 k-points) to 16 s (50 k-points, bands at 58 k-points) on 4 vCPUs (AMD EPYC), summing to 33 s.", "Our DFT code, HSE06 single point (8 atoms, 50 k-points): 25 s on 16 vCPUs (AMD EPYC).", "Our DFT code, r²SCAN DFPT Γ-point phonons, permittivity and Born charges with their ground state (8 atoms, 100 k-points, 324-point k-mesh for the density and further k-points of its own for the field's response): 54 s on 16 vCPUs (AMD EPYC).", "pydefect, finite-size charge corrections, 14 runs: 2 to 3 s each on 4 vCPUs (AMD EPYC), summing to 39 s.", "Its runs, timed or not, include those on the perfect crystal, and the semilocal search for the defect's structures."]}}